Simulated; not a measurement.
{"formula": "LaYRh4Sn2", "space_group": "P-6m2", "property": "optical response and colour of a metal", "method": {"name": "r²SCAN", "program": "dft", "known_error": "In our tests on 21 metals, its reflectance near 633 nm missed the measured one by 4 percentage points in the median, but by 19 to 28 in copper, TiN and AuAl₂, and in an earlier test by 38 in VN."}, "notes": ["The spectrum is that of independent particles, without local fields or spin–orbit coupling. The free electrons' damping isn't calculated, but taken as 0.1 eV. The transitions between bands are smeared by 0.1 eV, and their lifetimes, which would smooth peaks and dips, are left out.", "A reflectance is a flat surface's at normal incidence, and the colour is that of its mirror reflection in daylight. They and ε are means over polarisations. The film is free-standing and has that mean ε, and the sunlight is AM1.5G. The sphere is far smaller than the wavelength, and a value for a range is a mean over photon energy.", "r²SCAN misplaces the f levels of La, so the transitions from or to them are unreliable.", "The lowest plasmon is taken as the first energy at which ε₁ rises through zero with an ε₂ under 2, or under 5 if that zero is sharp. The strongest peak of energy loss can lie far higher. Over 8 eV ε₁ often grazes zero, so the plasmon can be many eV wide, and another zero could have counted. Its energy hasn't been tested against measurement."], "structure": {"cell": {"a": 4.476, "c": 9.301}, "sites": [["La", "1a", 0, 0, 0], ["Y", "1d", "1/3", "2/3", 0.5], ["Rh", "2g", 0, 0, 0.3367], ["Rh", "2h", "1/3", "2/3", 0.1802], ["Sn", "2i", "2/3", "1/3", 0.2627]], "relaxed_in": "r²SCAN", "starting_structure": "a calculated one from the Open Quantum Materials Database"}, "values": {"unscreened_plasma_energy_of_free_electrons_eV": 3.87, "least_unscreened_plasma_energy_over_polarisations_eV": 3.06, "polarisation_of_plasmon_and_onset": "across c", "lowest_plasmon_eV": 12.92, "interband_onset_eV": null, "reflectance_percent": {"450 nm": 49, "550 nm": 56, "633 nm": 57, "650 nm": 58}, "permittivity_at_633_nm": {"ε1": -3.4, "ε2": 17}, "interband_ε2": {"0.5 eV": 79, "0.75 eV": 45, "1 eV": 25, "1.25 eV": 26, "1.5 eV": 25, "2 eV": 16, "3 eV": 10, "5 eV": 7.9}, "plasmonic_quality_−ε1/ε2_at_633_nm": 0.21, "colour_CIELAB": {"L*": 79, "a*": -3, "b*": 6, "C*": 7}, "sunlight_absorbed_by_an_opaque_piece_percent": 41, "daylight_through_a_10_nm_film_percent": 27, "width_of_hyperbolic_range_eV": 0.0, "absorption_of_a_small_sphere_in_water_um2_per_um3": {"400 to 700 nm": 19, "700 to 1350 nm": 5.6}, "mean_interband_ε2_from_800_to_2500_nm": 36}, "ground_state": {"method": "r²SCAN", "program": "dft", "energy_above_hull_meV_per_atom": 40, "magnetic_order": "none"}, "notes_on_the_results": {"notes": ["The free electrons' plasma energy is 3.87 eV (4.2 across c and 3.1 along c). The plasmon is given for light polarised across c, where the crystal conducts best. That polarisation's ε₁ first rises through zero at 3.69 eV, but with an ε₂ of 8.5 that is too damped to count as a plasmon. The lowest zero that is sharp, or has little loss, is the plasmon at 12.92 eV. By axis, the lowest plasmons are: none under 8 eV (a zero at 3.69 eV is too damped) across c and 5.95 eV (a zero at 1.33 eV is too damped) along c.", "For light polarised across c, the ε₂ of the transitions between bands is already over 1 at 0.3 eV, the lowest energy that is looked at, so no onset is given. A clear window, in which it stays under 1 just above the plasmon, is looked for only where the plasmon lies under 5 eV.", "At 633 nm, by axis, ε is −7.7 + 16i across c and 5.1 + 17i along c. Depending on the polarisation, it reflects 61% across c and 47% along c, a contrast of 15 points by the unrounded values.", "The absorption of a small sphere of it in water has no strong, clear peak between 0.5 and 5 eV, but rises to 61 μm² per μm³ by 5 eV. The sphere's plasmon needs ε₁ near −3.5 and a small ε₂.", "From 1.33 eV to 2.45 eV, ε₁ is negative for one polarisation and positive for another, and that is the widest of several such stretches. But to count as hyperbolic it has to be larger in size than ε₂ in both, and no such range is 0.05 eV wide. Within that stretch it comes nearest at 1.66 eV, where ε is −12 + 26i across c and 7.4 + 16i along c."]}, "run_times": {"this_property": ["r²SCAN single point with independent-particle optics (8 atoms, 500 k-points, 145 bands, k·p interpolation between the k-points): 2.0 min on 4 vCPUs (AMD EPYC)."]}}